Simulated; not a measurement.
{"formula": "Hf5Ni2Ir", "space_group": "I4/mcm", "property": "orbital make-up of the electronic states", "method": {"name": "r²SCAN, with Löwdin's projections of the states", "program": "our DFT code", "known_error": "In our tests on 61 crystals, our DFT code and VASP agreed within 0.05 eV on a centre and 1 point on a share nine times in ten, but another choice of orbitals often changes a share by 10 to 60% of itself, and typically moves a centre by 0.1 eV, or by 0.3 for an early metal's d and 0.7 for a metal's p."}, "notes": ["Our DFT code projects the states on free atoms' orbitals, made orthogonal by Löwdin's method, and our own script averages over energy, so counts and shares are approximate.", "A shell's centre is the mean energy of the middle 80% of its filled states, over all its element's atoms, and its marks are the means around their 10% and 90% points. Its count includes its share of the bonds, so a formally empty shell has one too.", "Energies are from the Fermi level, and states are counted down to −12 eV, or −17 for Hf 5d. A shell may have gaps between its marks, so its centre is a mean and needn't be a level. Weight in a distant band can pull a mark far out, and the centre too.", "Densities of states are of both spins, and are converged to about 5%, except beside narrow peaks and in dips. Those at the Fermi level are averaged over about 0.1 eV, so beside a steep edge they take in its tail.", "The rest of the states lies in shells that aren't named, such as most elements' outer s, or in no orbital, as between the atoms. Most metals' empty p shells aren't projected on, so their neighbours' counts and shares take in part of that weight.", "These states are calculated without spin–orbit coupling, which would split Hf 5d and Ir 5d."], "structure": {"cell": {"a": 6.476, "c": 13.803}, "sites": [["Hf", "4c", 0, 0, 0], ["Hf", "16l", 0.1723, 0.6723, 0.149], ["Ni", "8h", 0.3702, 0.8702, 0], ["Ir", "4a", 0, 0, 0.25]], "relaxed_in": "r²SCAN", "starting_structure": "a calculated one from the Alexandria database"}, "values": {"filled_shells": {"Hf 5d": {"electrons_per_atom": 3.1, "centre_eV": -2.29, "lower_mark_eV": -4.6, "upper_mark_eV": -0.3}, "Ni 3d": {"electrons_per_atom": 8.8, "centre_eV": -2.5, "lower_mark_eV": -3.5, "upper_mark_eV": -1.3}, "Ir 5d": {"electrons_per_atom": 7.8, "centre_eV": -3.61, "lower_mark_eV": -4.5, "upper_mark_eV": -2.3}}, "states_at_the_fermi_level_per_eV_per_atom": 0.94, "mean_states_per_eV_per_atom_in_ranges_from_the_fermi_level": {"−1.5 to 0 eV": 0.8, "−0.3 to 0 eV": 0.94, "0 to 0.3 eV": 0.84, "0 to 1.5 eV": 0.91}, "shares_at_the_fermi_level_percent": {"Hf 5d": 68, "Ni 3d": 16, "Ir 5d": 4, "the rest": 12}, "states_at_the_fermi_level_per_eV_per_atom_of_its_element": {"Hf 5d": 1.02, "Ni 3d": 0.6, "Ir 5d": 0.32}}, "ground_state": {"method": "r²SCAN", "program": "our DFT code", "energy_above_hull_meV_per_atom": 41, "magnetic_order": "none"}, "notes_on_the_results": {"notes": ["Within 1.5 eV of the Fermi level the density of states, per eV and atom and averaged over about 0.1 eV, is highest (1.15) at +1.00 eV. Within 1.5 eV of the Fermi level it is lowest (0.40) at −1.35 eV."]}, "run_times": {"this_property": ["Our DFT code, r²SCAN single point with density of states (16 atoms, 6×6×6 k-mesh, 11×11×11 k-mesh for the density of states): 49 s on 16 vCPUs (Intel Xeon)."]}}